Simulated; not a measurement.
{"formula": "Ca4IrSb", "space_group": "C2/c", "property": "Mössbauer parameters", "of": {"nucleus": "121Sb"}, "method": {"name": "r²SCAN", "program": "dft", "known_error": "These runs use the DFT code's usual PAW data, as the ground state did."}, "notes": ["The parameters are for atoms at rest. Velocities are for the γ ray of 37.13 keV. The coupling is eQVzz, for the ground level's tabulated quadrupole moment Q of −543 mb (Stone, IAEA, INDC(NDS)-0833, 2021).", "The hyperfine field rests on the calculated magnetic order, leaves out its orbital and dipolar parts, and isn't given as a value. At Sb in Pd₂MnSb it was 15% too large (Phys. Rev. C 13, OSTI 7362589).", "Spin–orbit coupling is left out, which can move the gradients at and beside Ir and Sb. In our tests it moved some heavy elements' by next to nothing, and Bi's in Bi₂Se₃ by over half.", "The gradients are those of the magnetic state, whose order, uneven filling of the orbitals or slight distortion can give a site a gradient or an asymmetry that the structure's symmetry forbids."], "caution": "The crystal's structure or ground state is in some doubt; see the notes after the results.", "values": {"sites": {"Sb": {"isomer_shift_mm_per_s": 1.11, "quadrupole_coupling_mm_per_s": -3.94, "Vzz_1e21_V_per_m2": 8.98, "asymmetry": 0.01, "Vzz_axis": "at 62° to its shortest bond (to Ca)", "contact_hyperfine_field_T": null}}}, "structure": {"cell": {"a": 9.355, "b": 13.842, "c": 6.336, "beta": 118.74}, "sites": [["Ca", "8f", 0.1144, 0.1682, 0.0778], ["Ca", "8f", 0.2205, 0.4396, 0.3073], ["Ir", "4e", 0, 0.0009, 0.25], ["Sb", "4e", 0, 0.6339, 0.25]], "relaxed_in": "r²SCAN", "starting_structure": "a calculated one from the Alexandria database"}, "ground_state": {"method": "r²SCAN", "program": "dft", "energy_above_hull_meV_per_atom": 44, "magnetic_order": "ferromagnetic", "kind_of_order_is_decided_in_this_method": false}, "notes_on_the_results": {"notes": ["At Sb the calculation gives a contact hyperfine field of +4.2 T, counted as positive along the crystal's net spin moment.", "The isomer shift is against InSb, from the density at the nucleus by a straight line that is fitted to the measured shifts of 16 sites. How well it ranks similar crystals hasn't been tested.", "The remaining notes are on the crystal's structure and ground state.", "The magnetic order is undecided, since a rougher run with opposed spins, which are slight within the atomic spheres, ended near or below parallel spins and wasn't followed up. DFT often gives a metal weak moments that the real one lacks, so this one's may not be real."]}, "run_times": {"this_property": ["r²SCAN single point with electric field gradients (12 atoms, 528 k-points, spin-polarised): 3.6 min on 16 vCPUs (Intel Xeon).", "r²SCAN single point with electric field gradients on a coarser k-mesh as a check (12 atoms, 288 k-points, spin-polarised): 2.6 min on 16 vCPUs (Intel Xeon).", "Together these used 99 vCPU-minutes."]}}